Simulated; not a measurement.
{"formula": "HgIn2Te4", "space_group": "I-4", "property": "the gap and the moments in a hybrid functional", "method": {"name": "a hybrid functional, starting from the crystal as relaxed in r²SCAN+rVV10", "program": "dft", "settings": {"hybrid": "PBE0"}, "run_in": "PBE0", "as_run": ["The DFT code calculated the crystal as relaxed in r²SCAN+rVV10, with no atom moved, in PBE0, which has 25% exact exchange at every range, with the rest of exchange and correlation from PBE."], "in_general": "Bands and any moments are made self-consistent in the hybrid from the ground state's magnetic order, with atoms held and without spin–orbit coupling. The less a crystal screens, the more exact exchange it needs. In our tests against 125 nonmagnetic solids' measured gaps, HSE06 was mostly nearer where PBE0 gave under 5 eV, which averaged 0.5 too wide. PBE0 was nearer above. Beyond 6.5 eV both fell short. The DFT code gives the levels and the moments, and our own scripts find the band edges among them.", "caveats": ["Spin–orbit coupling, which is left out, may narrow this gap. In our tests on 257 tellurides, pooled over methods from PBE and r²SCAN to hybrids and G₀W₀, it took 0.2 eV off the gap in the median, and up to 0.6.", "Two orderings of Hg and In have been reported. This is the one in I-4, and the one in I-42m is calculated apart."]}, "notes": ["The DFT code calculated the crystal as relaxed in r²SCAN+rVV10, with no atom moved, in PBE0, which has 25% exact exchange at every range, with the rest of exchange and correlation from PBE."], "values": {"band_gap_by_PBE0_in_eV": 1.88}, "structure": {"cell": {"a": 6.284, "c": 12.457}, "sites": [["Hg", "2a", 0, 0, 0], ["In", "2b", 0, 0, 0.5], ["In", "2c", 0, 0.5, 0.25], ["Te", "8g", 0.2221, 0.2732, 0.6383]], "relaxed_in": "r²SCAN+rVV10", "starting_structure": "a measured one from the Crystallography Open Database"}, "notes_on_the_results": {"notes": ["Band gap (PBE0): 1.88 eV, direct, at Γ. Spin–orbit coupling, which is left out, may narrow this gap. In our tests on 257 tellurides, pooled over methods from PBE and r²SCAN to hybrids and G₀W₀, it took 0.2 eV off the gap in the median, and up to 0.6. r²SCAN+rVV10's own gap is 0.96 eV, and direct."]}, "run_times": {"this_calculation": ["PBE0 single point (7 atoms, 75 k-points): 26 s on 16 vCPUs (AMD EPYC).", "PBE0 single point with band energies (7 atoms, 75 k-points, bands at 2 k-points): 50 s on 16 vCPUs (Intel Xeon).", "Together these used 20 vCPU-minutes."]}}